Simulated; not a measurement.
{"formula": "La2Ir4InGa3", "space_group": "P-4m2", "property": "optical response and colour of a metal", "method": {"name": "r²SCAN", "program": "dft", "known_error": "In our tests on 21 metals, its reflectance near 633 nm missed the measured one by 4 percentage points in the median, but by 19 to 28 in copper, TiN and AuAl₂, and in an earlier test by 38 in VN."}, "notes": ["The spectrum is that of independent particles, without local fields or spin–orbit coupling. The free electrons' damping isn't calculated, but taken as 0.1 eV. The transitions between bands are smeared by 0.1 eV, and their lifetimes, which would smooth peaks and dips, are left out.", "A reflectance is a flat surface's at normal incidence, and the colour is that of its mirror reflection in daylight. They and ε are means over polarisations. The film is free-standing and has that mean ε, and the sunlight is AM1.5G. The sphere is far smaller than the wavelength, and a value for a range is a mean over photon energy.", "r²SCAN misplaces the f levels of La, so the transitions from or to them are unreliable.", "The lowest plasmon is taken as the first energy at which ε₁ rises through zero with an ε₂ under 2, or under 5 if that zero is sharp. The strongest peak of energy loss can lie far higher. Over 8 eV ε₁ often grazes zero, so the plasmon can be many eV wide, and another zero could have counted. Its energy hasn't been tested against measurement."], "structure": {"cell": {"a": 4.328, "c": 10.492}, "sites": [["La", "2g", 0, 0.5, 0.2331], ["Ir", "1a", 0, 0, 0], ["Ir", "1b", 0.5, 0.5, 0], ["Ir", "2g", 0, 0.5, 0.6436], ["In", "1c", 0.5, 0.5, 0.5], ["Ga", "1d", 0, 0, 0.5], ["Ga", "2g", 0, 0.5, 0.8811]], "relaxed_in": "r²SCAN", "starting_structure": "a calculated one from the Alexandria database"}, "values": {"unscreened_plasma_energy_of_free_electrons_eV": 3.73, "least_unscreened_plasma_energy_over_polarisations_eV": 3.21, "polarisation_of_plasmon_and_onset": "across c", "lowest_plasmon_eV": 13.31, "interband_onset_eV": null, "reflectance_percent": {"450 nm": 55, "550 nm": 54, "633 nm": 55, "650 nm": 54}, "permittivity_at_633_nm": {"ε1": 2.1, "ε2": 23}, "interband_ε2": {"0.5 eV": 47, "0.75 eV": 42, "1 eV": 24, "1.25 eV": 25, "1.5 eV": 29, "2 eV": 23, "3 eV": 16, "5 eV": 6.3}, "colour_CIELAB": {"L*": 79, "a*": 0, "b*": 0, "C*": 0}, "sunlight_absorbed_by_an_opaque_piece_percent": 43, "daylight_through_a_10_nm_film_percent": 20, "width_of_hyperbolic_range_eV": 0.0, "absorption_of_a_small_sphere_in_water_um2_per_um3": {"400 to 700 nm": 14, "700 to 1350 nm": 4.8}, "mean_interband_ε2_from_800_to_2500_nm": 31}, "ground_state": {"method": "r²SCAN", "program": "dft", "energy_above_hull_meV_per_atom": 25, "magnetic_order": "none"}, "notes_on_the_results": {"notes": ["The free electrons' plasma energy is 3.73 eV (4.0 across c and 3.2 along c). The plasmon is given for light polarised across c, where the crystal conducts best. That polarisation's ε₁ first rises through zero at 0.87 eV, but with an ε₂ of 21 that is too damped to count as a plasmon. The lowest zero that is sharp, or has little loss, is the plasmon at 13.31 eV.", "Up to 8 eV, the mean ε₂ of the transitions between bands has a local peak of 29 at 1.5 eV. For light polarised across c, the ε₂ of the transitions between bands is already over 1 at 0.3 eV, the lowest energy that is looked at, so no onset is given. A clear window, in which it stays under 1 just above the plasmon, is looked for only where the plasmon lies under 5 eV.", "At 633 nm, depending on the polarisation, it reflects 57% across c and 50% along c, a contrast of 7 points.", "The absorption of a small sphere of it in water has no strong, clear peak between 0.5 and 5 eV, but rises to 75 μm² per μm³ by 5 eV. The sphere's plasmon needs ε₁ near −3.5 and a small ε₂.", "From 6.26 eV to 7.41 eV, ε₁ is negative for one polarisation and positive for another, and that is the widest of several such stretches. But to count as hyperbolic it has to be larger in size than ε₂ in both, and no such range is 0.05 eV wide. Within that stretch it comes nearest at 6.96 eV, where ε is 0.73 + 5.8i across c and −1.9 + 5.1i along c."]}, "run_times": {"this_property": ["r²SCAN single point with independent-particle optics (10 atoms, 294 k-points, 147-point k-mesh for the optics, 177 bands, k·p interpolation between the k-points): 2.1 min on 4 vCPUs (AMD EPYC)."]}}